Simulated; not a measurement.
{"formula": "K2NaZnH5", "space_group": "I4/mcm", "property": "electric field gradients and quadrupole couplings", "method": {"name": "r²SCAN", "program": "dft", "known_error": "In our tests on 74 crystals, 83 quadrupole couplings of various elements lay typically 10% from the measured ones, and within 25% four times in five, though small ones can be far off."}, "notes": ["The gradients are for atoms at rest. Vzz is the tensor's principal value of largest size. A coupling is the size of eQVzz/h, for the isotope's tabulated quadrupole moment Q (Stone, IAEA, INDC(NDS)-0833, 2021). A site's number counts its element's sites in the structure's order.", "Our tests had no ²H.", "The remaining notes are on the crystal's structure and ground state.", "The gap in r²SCAN is typically 20 to 30% too narrow, by our tests."], "caution": "Some of these results are doubtful; see the notes after them.", "values": {"sites": {"K": {"Vzz_1e21_V_per_m2": -0.93, "asymmetry": 0.98, "isotope": "39K", "quadrupole_coupling_size_MHz": 1.35, "highest_NQR_line_MHz": 0.777}, "Na": {"Vzz_1e21_V_per_m2": -0.97, "asymmetry": 0.0, "Vzz_axis": "along c (towards a neighbouring H)", "isotope": "23Na", "quadrupole_coupling_size_MHz": 2.45, "highest_NQR_line_MHz": 1.22}, "Zn": {"Vzz_1e21_V_per_m2": -0.79, "asymmetry": 0.0, "isotope": "67Zn", "quadrupole_coupling_size_MHz": 2.32, "highest_NQR_line_MHz": 0.695}, "H1": {"Vzz_1e21_V_per_m2": -0.029, "asymmetry": 0.0, "isotope": "2H", "quadrupole_coupling_size_MHz": 0.002, "highest_NQR_line_MHz": 0.0015}, "H2": {"Vzz_1e21_V_per_m2": 0.8, "asymmetry": 0.0, "isotope": "2H", "quadrupole_coupling_size_MHz": 0.055, "highest_NQR_line_MHz": 0.042}}}, "structure": {"cell": {"a": 7.46, "c": 10.483}, "sites": [["K", "8h", 0.1813, 0.6813, 0], ["Na", "4a", 0, 0, 0.25], ["Zn", "4b", 0, 0.5, 0.25], ["H", "4c", 0, 0, 0], ["H", "16l", 0.1259, 0.6259, 0.3402]], "relaxed_in": "r²SCAN", "starting_structure": "a calculated one from the Alexandria database"}, "ground_state": {"method": "r²SCAN", "program": "dft", "energy_above_hull_meV_per_atom": 62, "magnetic_order": "none"}, "notes_on_the_results": {"notes": ["Where the asymmetry is near 1, Vzz's sign and axis say little."]}, "run_times": {"this_property": ["r²SCAN single point with electric field gradients (18 atoms, 5×5×5 k-mesh): 5 s on 4 vCPUs (AMD EPYC)."]}}